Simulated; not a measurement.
{"material": "amorphous La₀.₆Al₀.₄O₁.₅ on 4H-SiC", "family": "amorphous insulators on GaN and silicon carbide", "design": {"channel": "4H-SiC", "host": "La", "guest": "Al", "share": 0.4, "nitrogen": 0}, "what": "one cell of amorphous La₀.₆Al₀.₄O₁.₅", "formula": "Al16La24O60", "method": "Quenched from the melt with the learned potential PET-MAD, which also gave the vibrations, and relaxed with its cell in r²SCAN (our DFT code). The gap with vibrations is from one snapshot, so its difference from the gap at rest is noisy. A gap is at Γ. It passes over one filled level for every 20 anions, and up to as many empty ones that are spread over fewer than ten atoms. The optical permittivity is from r²SCAN in VASP.", "check_against_measurements": {"summary": "Barriers for holes were compared with 18 photoemission values from three groups, mostly of simple oxides on GaN. A change of insulator within one group's values was 0.63 eV off, against 1.03 eV for predicting no change, but among the metal oxides alone it was hardly better than predicting no change. Barriers for electrons failed the same check (1.6 eV off, no better than no change), and oxynitrides, the interface's own dipole and the other properties are unchecked.", "properties": {"barrier for holes": {"bar": "missed, with an error in a change of 0.63 eV, where 0.5 was allowed and predicting no change gives 1.03", "least_change_taken_as_resolved": "0.65 eV"}}, "failed": {"barrier for electrons": "an error in a change of 1.63 eV, against a bar of 0.50 and 1.60 for predicting no change"}}, "known_limit": "Against 12 measured cases on GaN and SiC, ten of this method's conduction edges were within about 0.8 eV, as often high as low. MgO's was about 3 eV too low, and that of an oxide of Al and Ti 1.5 eV too high. So a change in the barrier for electrons between insulators was no better than predicting none.", "caveats": ["By our own rule, a cell is partly crystallised if its cations' strongest Bragg peak is over half a perfect crystal's. Glassy ones have 0.15 to 0.4 of it, and some lie between.", "The hybrid's gaps of these glasses can miss those of real films by about 2 eV either way. Silica's is 9.9 eV against a measured 8.9 (Afanas'ev and Stesmans, 2000), and MgO's barriers on GaN are 2.3 eV for holes and 0.1 for electrons, against a measured 1.2 and 2.8 (Supardan and colleagues, 2019)."], "quench_ps": 13.8, "partly_crystallised": false, "density_g_cm3": 5.248, "optical_permittivity_zz": 3.681, "gap_ev": {"r2scan": 4.216, "hse06": 5.245, "dielectric_dependent_pbe0": 6.177, "dielectric_dependent_pbe0_with_vibrations": 5.999}, "cations": {"Al": {"anions_around": 4.125, "median_bond_angstrom": 1.768}, "La": {"anions_around": 7.167, "median_bond_angstrom": 2.498}}, "largest_force_left_ev_angstrom": 0.047, "structure_from_learned_potential": {"lattice_angstrom": [[11.4, 0.0, 0.0], [0.0, 11.4, 0.0], [0.0, 0.0, 11.4]], "sites_fractional": [["O", 0.9164, 0.5256, 0.9456], ["Al", 0.1994, 0.2751, 0.4636], ["La", 0.6336, 0.7696, 0.3878], ["Al", 0.8728, 0.8718, 0.6447], ["O", 0.2619, 0.8196, 0.5794], ["O", 0.8937, 0.9881, 0.537], ["O", 0.7675, 0.7825, 0.5771], ["Al", 0.3706, 0.1466, 0.6316], ["Al", 0.9168, 0.9417, 0.388], ["La", 0.258, 0.2028, 0.1253], ["O", 0.6217, 0.8097, 0.172], ["O", 0.2443, 0.312, 0.3244], ["Al", 0.156, 0.0482, 0.3232], ["La", 0.6659, 0.0322, 0.6032], ["O", 0.2795, 0.116, 0.7516], ["O", 0.449, 0.2913, 0.1918], ["O", 0.0158, 0.7313, 0.8957], ["O", 0.3837, 0.0529, 0.0516], ["La", 0.4255, 0.533, 0.4207], ["O", 0.0941, 0.3767, 0.5211], ["La", 0.4257, 0.9094, 0.1956], ["Al", 0.7087, 0.105, 0.3161], ["O", 0.5847, 0.4768, 0.7662], ["O", 0.4419, 0.7384, 0.051], ["O", 0.5152, 0.5108, 0.0466], ["La", 0.3791, 0.4705, 0.8027], ["O", 0.2309, 0.5616, 0.9002], ["La", 0.7068, 0.4767, 0.9266], ["O", 0.8579, 0.0618, 0.3134], ["Al", 0.1522, 0.197, 0.7838], ["O", 0.6713, 0.0649, 0.9778], ["O", 0.0823, 0.3183, 0.1298], ["La", 0.0976, 0.4085, 0.9496], ["O", 0.571, 0.2858, 0.9763], ["O", 0.5615, 0.6223, 0.5341], ["O", 0.6868, 0.6611, 0.0037], ["O", 0.4167, 0.6782, 0.7985], ["Al", 0.9509, 0.6072, 0.0747], ["O", 0.2657, 0.5379, 0.6312], ["O", 0.7707, 0.6133, 0.3749], ["O", 0.7038, 0.2038, 0.1955], ["La", 0.6063, 0.7071, 0.7089], ["La", 0.0856, 0.8751, 0.0409], ["O", 0.4032, 0.8102, 0.3863], ["La", 0.2928, 0.607, 0.1025], ["O", 0.0948, 0.5613, 0.1041], ["Al", 0.3952, 0.8805, 0.525], ["O", 0.9269, 0.7488, 0.1324], ["O", 0.3544, 0.03, 0.5345], ["Al", 0.5701, 0.6609, 0.1129], ["O", 0.9118, 0.3124, 0.3216], ["O", 0.2285, 0.7994, 0.1818], ["La", 0.1936, 0.7127, 0.7567], ["O", 0.5402, 0.6061, 0.2607], ["O", 0.1001, 0.0615, 0.1817], ["O", 0.7977, 0.945, 0.7576], ["O", 0.0075, 0.64, 0.3743], ["O", 0.5343, 0.8802, 0.8708], ["O", 0.0911, 0.1913, 0.9236], ["Al", 0.4681, 0.3653, 0.0609], ["O", 0.3283, 0.2669, 0.5468], ["O", 0.8428, 0.8217, 0.3394], ["O", 0.0386, 0.1425, 0.6936], ["O", 0.5519, 0.3754, 0.429], ["O", 0.7745, 0.2011, 0.6837], ["La", 0.7434, 0.8651, 0.014], ["La", 0.8819, 0.1182, 0.8466], ["La", 0.9351, 0.1786, 0.1503], ["La", 0.1304, 0.9833, 0.5977], ["O", 0.874, 0.5387, 0.192], ["Al", 0.8837, 0.6817, 0.2802], ["La", 0.7332, 0.4225, 0.315], ["O", 0.8018, 0.6177, 0.7571], ["Al", 0.1407, 0.4515, 0.6492], ["O", 0.5161, 0.1632, 0.6781], ["Al", 0.4138, 0.7899, 0.9066], ["O", 0.9158, 0.9915, 0.0106], ["O", 0.2562, 0.5705, 0.3032], ["Al", 0.6836, 0.2033, 0.0421], ["La", 0.4825, 0.0755, 0.889], ["O", 0.3284, 0.3585, 0.9916], ["La", 0.9113, 0.2259, 0.5113], ["O", 0.0139, 0.8128, 0.6519], ["O", 0.0321, 0.5455, 0.7157], ["O", 0.3061, 0.0611, 0.2938], ["O", 0.5355, 0.8722, 0.5862], ["O", 0.8144, 0.2685, 0.9879], ["O", 0.6994, 0.1804, 0.4525], ["La", 0.6389, 0.3461, 0.6157], ["O", 0.1187, 0.1425, 0.4455], ["O", 0.1799, 0.3472, 0.7571], ["O", 0.2658, 0.8397, 0.9043], ["La", 0.8792, 0.6055, 0.5496], ["La", 0.455, 0.1987, 0.3652], ["Al", 0.9395, 0.6201, 0.8228], ["O", 0.5832, 0.0167, 0.328], ["La", 0.1893, 0.7457, 0.3755], ["O", 0.0754, 0.9285, 0.3862], ["O", 0.8046, 0.4139, 0.5226], ["La", 0.0722, 0.4483, 0.2872]]}, "structure_after_r2scan": {"lattice_angstrom": [[11.323, -0.137, -0.098], [-0.137, 11.531, -0.034], [-0.098, -0.034, 11.454]], "sites_fractional": [["O", 0.9154, 0.5279, 0.9463], ["Al", 0.2049, 0.2784, 0.4702], ["La", 0.6304, 0.7651, 0.3874], ["Al", 0.8728, 0.8735, 0.639], ["O", 0.2608, 0.8226, 0.5775], ["O", 0.8922, 0.9879, 0.5308], ["O", 0.7657, 0.7802, 0.5744], ["Al", 0.3748, 0.1473, 0.6342], ["Al", 0.9149, 0.9405, 0.3832], ["La", 0.2572, 0.1973, 0.1164], ["O", 0.6226, 0.8092, 0.1742], ["O", 0.2558, 0.3248, 0.3373], ["Al", 0.1556, 0.0519, 0.3226], ["La", 0.6681, 0.0345, 0.6011], ["O", 0.2838, 0.1196, 0.7537], ["O", 0.4477, 0.2915, 0.1894], ["O", 0.0197, 0.7335, 0.8888], ["O", 0.379, 0.0493, 0.0476], ["La", 0.4213, 0.5238, 0.4175], ["O", 0.0949, 0.3728, 0.5252], ["La", 0.4244, 0.9121, 0.1954], ["Al", 0.7075, 0.1071, 0.3121], ["O", 0.5825, 0.474, 0.7652], ["O", 0.4409, 0.7392, 0.0493], ["O", 0.5129, 0.5114, 0.0463], ["La", 0.3762, 0.4718, 0.8057], ["O", 0.2308, 0.5612, 0.9067], ["La", 0.7017, 0.482, 0.9297], ["O", 0.852, 0.054, 0.3051], ["Al", 0.1559, 0.1966, 0.7871], ["O", 0.6693, 0.0673, 0.9821], ["O", 0.0872, 0.3168, 0.1335], ["La", 0.0955, 0.4073, 0.9526], ["O", 0.5759, 0.292, 0.9793], ["O", 0.5538, 0.6255, 0.5318], ["O", 0.6838, 0.6637, 0.0053], ["O", 0.4173, 0.6782, 0.7983], ["Al", 0.95, 0.6014, 0.0803], ["O", 0.262, 0.5377, 0.6365], ["O", 0.7655, 0.6093, 0.3731], ["O", 0.7058, 0.2084, 0.1949], ["La", 0.6047, 0.709, 0.7058], ["La", 0.0864, 0.8715, 0.0365], ["O", 0.3997, 0.8202, 0.3841], ["La", 0.2939, 0.6082, 0.1073], ["O", 0.0937, 0.5552, 0.1086], ["Al", 0.3945, 0.8853, 0.5237], ["O", 0.9323, 0.7424, 0.1354], ["O", 0.3554, 0.0331, 0.5351], ["Al", 0.5672, 0.6637, 0.1131], ["O", 0.9153, 0.3081, 0.324], ["O", 0.2276, 0.7992, 0.1787], ["La", 0.1944, 0.7124, 0.7529], ["O", 0.5237, 0.612, 0.2573], ["O", 0.0978, 0.0623, 0.1812], ["O", 0.7976, 0.9474, 0.7492], ["O", 0.0063, 0.6348, 0.3767], ["O", 0.5385, 0.879, 0.8748], ["O", 0.0975, 0.1896, 0.9267], ["Al", 0.4677, 0.3651, 0.0598], ["O", 0.3348, 0.2689, 0.5552], ["O", 0.8448, 0.8148, 0.3407], ["O", 0.0414, 0.1369, 0.6964], ["O", 0.5553, 0.374, 0.4311], ["O", 0.7808, 0.2029, 0.6829], ["La", 0.7388, 0.8675, 0.0159], ["La", 0.8842, 0.1162, 0.8462], ["La", 0.9357, 0.1782, 0.1518], ["La", 0.1309, 0.9846, 0.5951], ["O", 0.8684, 0.5343, 0.1922], ["Al", 0.8819, 0.6764, 0.2816], ["La", 0.7371, 0.4139, 0.3193], ["O", 0.7994, 0.6186, 0.7574], ["Al", 0.1358, 0.4505, 0.6535], ["O", 0.5223, 0.1605, 0.6811], ["Al", 0.4151, 0.7884, 0.9058], ["O", 0.9158, 0.986, 0.0058], ["O", 0.2532, 0.5759, 0.3081], ["Al", 0.6865, 0.2068, 0.0409], ["La", 0.4815, 0.0696, 0.888], ["O", 0.3283, 0.3529, 0.9865], ["La", 0.9147, 0.2272, 0.5151], ["O", 0.0137, 0.8154, 0.6457], ["O", 0.0286, 0.5441, 0.7169], ["O", 0.3054, 0.0649, 0.2905], ["O", 0.5359, 0.8752, 0.5858], ["O", 0.8216, 0.2643, 0.9869], ["O", 0.7025, 0.1811, 0.4488], ["La", 0.6417, 0.3444, 0.6185], ["O", 0.123, 0.1463, 0.4439], ["O", 0.174, 0.3472, 0.7604], ["O", 0.2692, 0.8404, 0.8987], ["La", 0.8774, 0.6087, 0.5494], ["La", 0.454, 0.2001, 0.3642], ["Al", 0.9387, 0.6193, 0.8236], ["O", 0.5775, 0.0229, 0.3214], ["La", 0.1865, 0.7497, 0.3729], ["O", 0.075, 0.9321, 0.3838], ["O", 0.8088, 0.4137, 0.524], ["La", 0.0777, 0.4458, 0.2918]]}, "run_times": ["r²SCAN and HSE06 on the channel's crystal in our DFT code (8 atoms): 8 s on 16 vCPUs (Intel Xeon).", "melt, quench and vibrations of the glass with PET-MAD, 6 runs (100 atoms): 806 to 864 s each on 4 vCPUs (Intel Xeon).", "r²SCAN relaxation of the glass in our DFT code, 6 runs (100 atoms): 93 to 363 s each on 16 vCPUs (AMD EPYC, Intel Xeon).", "levels of the glass in our DFT code, once with HSE06 and twice with dielectric-dependent PBE0, 6 runs (100 atoms): 216 to 385 s each on 16 vCPUs (AMD EPYC).", "melt and quench of the insulator on the channel with PET-MAD, 10 runs (275 atoms): 606 to 1,588 s each on 16 vCPUs (AMD EPYC, Intel Xeon).", "r²SCAN relaxation of the stack in our DFT code, 10 runs (371 atoms): 227 to 747 s each on 16 vCPUs (AMD EPYC, Intel Xeon)."]}